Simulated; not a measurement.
{"formula": "Zr2Co3", "space_group": "Cmce", "property": "relaxed structure and formation energy", "method": {"name": "r²SCAN", "program": "dft", "known_error": "On magnetic metals in our tests, it missed measured formation enthalpies by 0.08 eV per atom and volumes by 2% on average. Its competing phases and elements may have used any of our builds. Put on one zero, their energies agreed within 0.13 meV per atom in nine of ten, but about one magnetic run in fifty ended in another state."}, "notes": ["A learned potential took the relaxation's first steps, and DFT finished it. No distortion of lower symmetry was looked for, except any that an order of spins or orbitals brings, so the crystal may be unstable against one.", "The hull is built from a list of measured and predicted phases of these elements, in the same method. Most of those were relaxed by a learned potential and then loosely by DFT, which in a few left the potential's cell as it was.", "In our tests the cohesive energies of 22 transition metals missed by 0.4 eV per atom on average, and a compound carries its elements' errors in proportion.", "The states at the Fermi level are averaged over about 0.1 eV.", "A label such as Co1 counts that element's sites, in the structure's order.", "The formation energy is relative to ω-Zr (lower in r²SCAN than its usual form) and ferromagnetic fcc Co (lower in r²SCAN than its usual form).", "Our list of phases has no other structure of this formula, so none was compared.", "r²SCAN puts the magnetic metals Cr, Fe and Co too low in energy beside many of their compounds, so one that has been made can seem unstable, most of all where that element is among its competing phases. In our tests, the formation energies of CoSb, Co₂P, Zr₂Co, HfCo₂, FeGe, FeSi and Cr₃Si lay about 0.1 to 0.2 eV per atom above measured ones, but those of Pt's alloys with Cr or Fe (CrPt₃, FePt, FePt₃ and Fe₃Pt) lay about as far below.", "r²SCAN can give a metal moments that are too large, or that the real one lacks, and can choose the wrong order."], "values": {"formation_energy_eV_per_atom": -0.192, "energy_above_hull_meV_per_atom": 84, "cohesive_energy_eV_per_atom": 5.3, "band_gap_eV": 0.0, "states_at_fermi_level_per_eV_per_atom": 0.72, "unenhanced_sommerfeld_coefficient_mJ_per_K2_per_mol_of_atoms": 1.69, "density_g_per_cm3": 7.78, "volume_Å3_per_atom": 15.33, "magnetic_order": "antiferromagnetic", "kind_of_order_is_decided_in_this_method": true, "net_moment_μB_per_formula_unit": 0.0, "dimensions_of_bonding": 3, "is_polar": false, "nearest_neighbours_Å": {"Co–Co": 2.32, "Zr–Co": 2.64}, "neighbours": {"Zr": "10 Co at 2.64 to 3.09 Å and 5 Zr (1 at 3.15, 2 at 3.26 and 2 at 3.30 Å)", "Co1": "4 Co at 2.32 Å and 8 Zr (4 at 2.99, 2 at 3.07 and 2 at 3.09 Å) [icosahedron]", "Co2": "4 Co (2 at 2.32 and 2 at 2.55 Å) and 6 Zr (2 at 2.64, 2 at 2.72 and 2 at 2.89 Å)"}, "lowest_mixture_of_other_formulas": [{"formula": "ZrCo", "space_group": "Pm-3m", "share_of_atoms": 0.659, "formation_energy_eV_per_atom": -0.318, "structure_is_from": "the Materials Project"}, {"formula": "Zr6Co23", "space_group": "Fm-3m", "share_of_atoms": 0.341, "formation_energy_eV_per_atom": -0.195, "structure_is_from": "the Materials Project"}], "energy_above_that_mixture_meV_per_atom": 84}, "structure": {"cell": {"a": 5.095, "b": 8.868, "c": 6.786}, "sites": [["Zr", "8f", 0, 0.1618, 0.4041], ["Co", "4a", 0, 0, 0], ["Co", "8e", 0.25, 0.3936, 0.25]], "relaxed_in": "r²SCAN", "before_relaxation": {"source": "a calculated one from the Alexandria database", "space_group": "Cmce", "cell": {"a": 5.058, "b": 8.741, "c": 6.893}, "sites": [["Zr", "8f", 0, 0.1609, 0.4024], ["Co", "4a", 0, 0, 0], ["Co", "8e", 0.25, 0.3973, 0.25]]}}, "run_times": {"relaxation_and_ground_state": ["The learned potential PET-OMat, first guess at the structure, which DFT may not use (10 atoms): 12 s on 4 vCPUs (AMD EPYC).", "r²SCAN single point, 7 runs (10 atoms): from 11 s (72 k-points, spin-polarised) to 33 s (320 k-points, spin-polarised, light settings) on 4 vCPUs (AMD EPYC), summing to 2.5 min.", "r²SCAN single point, 17 runs (spin-polarised): from 9 s (10 atoms, 320 k-points, light settings) to 41 s (20 atoms, 160 k-points, light settings) on 16 vCPUs (AMD EPYC), summing to 5.7 min.", "r²SCAN relaxation, 3 runs (spin-polarised): from 17 s (10 atoms, 240 k-points, 6 steps) to 40 s (20 atoms, 120 k-points, 7 steps) on 16 vCPUs (AMD EPYC), summing to 81 s.", "r²SCAN single point (10 atoms, 320 k-points, spin-polarised, light settings): 82 s on 16 vCPUs (AMD EPYC).", "r²SCAN single point with band energies (20 atoms, 280 k-points, bands at 148 k-points, spin-polarised): 85 s on 16 vCPUs (AMD EPYC).", "Together these used 2.8 vCPU-hours."]}}